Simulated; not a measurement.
{"formula": "SrGaGe", "space_group": "P6_3/mmc", "property": "surface energy and work function", "of": {"face": "(0 0 0 1)", "terminations": ["Sr, with Ga at 2.02 Å beneath it as cut", "Ga, with Ge at 0.60 Å beneath it as cut"]}, "method": {"name": "r²SCAN on a slab", "program": "dft", "known_error": "In our r²SCAN tests, work functions were 0.2 eV too low on average and up to 0.7 (37 faces of 16 crystals), and five elements' mean surface energies within 21% of measurement; compounds' are untested."}, "notes": ["The surface stress is rough: in our test on one face of a metal, it went from 0.8 to 1.9 N/m with the mesh and the thickness.", "The cut breaks 19.1 Sr–Ga (3.18 Å) and 19.1 Sr–Ge (3.60 Å) bonds per nm², for the two new faces together.", "The slab's two sides differ, so its energy and stress are their means, and any pair of numbers is in the order of the terminations.", "The slab is bare and stoichiometric. A learned potential (PET-OMat) chose its cut and starting positions, from which r²SCAN relaxed it, with its middle held. A reconstruction may have been missed, and no other thickness was tried."], "caution": "The crystal's structure or ground state is in some doubt; see the notes after the results.", "values": {"mean_surface_energy_J_per_m2": 0.86, "work_function_eV": [2.78, 4.59], "mean_tensile_surface_stress_averaged_over_directions_N_per_m": 0.6, "outer_atoms_move_out_from_slab_middle_A": [{"Sr": -0.04}, {"Ga": -0.16}]}, "structure": {"cell": {"a": 4.256, "c": 19.039}, "sites": [["Sr", "2a", 0, 0, 0], ["Sr", "2b", 0, 0, 0.25], ["Ga", "4f", "1/3", "2/3", 0.1437], ["Ge", "4f", "1/3", "2/3", 0.6122]], "relaxed_in": "r²SCAN", "starting_structure": "a calculated one from the Materials Project", "slab": {"atoms": 12, "thickness_A": 19.0, "surface_cell": {"a": 4.26, "b": 4.26, "gamma": 120.0}}}, "ground_state": {"method": "r²SCAN", "program": "dft", "energy_above_hull_meV_per_atom": 0, "magnetic_order": "none"}, "notes_on_the_results": {"notes": ["Another cut of this face gives 0.94 J/m², as the mean of its two sides.", "Another cut of this face gives 1.0 J/m².", "The remaining notes are on the crystal's structure and ground state.", "Learned potentials relaxed some other structures of this formula and put them higher, and DFT didn't calculate them, so one may still be lower."]}, "run_times": {"this_property": ["The learned potential PET-OMat, first guess at the structure, which DFT may not use (12 atoms): 9 s on 4 vCPUs (AMD EPYC).", "The learned potential PET-OMat, screening and relaxations of candidate slabs, 3 runs (at most 112 atoms): from 28 s (1 face) to 4.4 min (14 faces) on 16 vCPUs, summing to 5.7 min.", "r²SCAN relaxation in a fixed cell (48 atoms, 18 k-points, cell with vacuum, 5 steps): 5 s on one H100 GPU.", "r²SCAN single point (48 atoms, 39 k-points, cell with vacuum): 4 s on one H100 GPU.", "r²SCAN single point, 2 runs (12 atoms): 7 s (676 k-points) and 53 s (897 k-points) on 16 vCPUs (AMD EPYC).", "r²SCAN relaxation in a fixed cell, 5 runs (cell with vacuum): from 14 s (12 atoms, 81 k-points, 4 steps) to 85 s (36 atoms, 18 k-points, 7 steps) on 16 vCPUs (AMD EPYC), summing to 3.1 min.", "r²SCAN single point, 2 runs (12 atoms, 169 k-points, cell with vacuum): 34 s each on 4 vCPUs (AMD EPYC).", "r²SCAN single point, 5 runs: from 26 s (12 atoms, 702 k-points) to 67 s (24 atoms, 416 k-points) on 16 vCPUs (AMD EPYC), summing to 3.9 min.", "Together these used 3.8 vCPU-hours and 9 s of an H100.", "These runs were for 6 cuts of its faces together."]}}